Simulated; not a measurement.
{"formula": "NdIr3B2", "space_group": "P6/mmm", "property": "electric field gradients and quadrupole couplings", "method": {"name": "r²SCAN", "program": "our DFT code", "known_error": "In our tests on 74 crystals, 83 quadrupole couplings of various elements lay typically 10% from the measured ones, and within 25% four times in five, though small ones can be far off."}, "notes": ["The gradients are for atoms at rest. Vzz is the tensor's principal value of largest size. A coupling is the size of eQVzz/h, for the isotope's tabulated quadrupole moment Q (Stone, IAEA, INDC(NDS)-0833, 2021). The gradients are calculated with harder PAW data than usual, which can change the gradients at elements other than Ir by about a tenth.", "Spin–orbit coupling is left out, which can move the gradients at and beside Ir. In our tests it moved some heavy elements' by next to nothing, and Bi's in Bi₂Se₃ by over half.", "The gradient at Ir is less sure than the known error says. In our repeats of gradients over 0.3 × 10²¹ V/m² that passed our other checks, our DFT code's and VASP's sizes differed by over a quarter at 17 of 48 sites of Ni and 12 of 44 of Ir, against 4% of all others.", "In our tests on five metals of lanthanides with 4f in the core, each relaxed in both codes, our DFT code's and VASP's gradients at atoms other than the lanthanide and Pt differed by up to a quarter, and small ones and their asymmetries by more.", "Any hyperfine field from the 4f moments of Nd is left out.", "The remaining notes are on the crystal's structure and ground state.", "Nd is calculated as trivalent, with its 4f electrons held in the core, so their moment and levels are left out. Its PAW file is pslibrary's, regenerated with an added f projector that was set by agreement with VASP.", "The ground state's values with spin–orbit coupling are our DFT code's without it, plus the changes that VASP finds in r²SCAN, since our DFT code can't add it with our PAW files that hold 4f electrons in the core."], "caution": "Some of these results are doubtful; see the notes after them.", "structure": {"cell": {"a": 5.518, "c": 3.119}, "sites": [["Nd", "1a", 0, 0, 0], ["Ir", "3g", 0.5, 0, 0.5], ["B", "2c", "1/3", "2/3", 0]], "relaxed_in": "r²SCAN", "starting_structure": "a calculated one from the Materials Project"}, "values": {"sites": {"Nd": {"Vzz_1e21_V_per_m2": null}, "B": {"Vzz_1e21_V_per_m2": -0.25, "asymmetry": 0.0, "isotope": "11B", "quadrupole_coupling_size_MHz": 0.243, "highest_NQR_line_MHz": 0.122}}}, "ground_state": {"method": "r²SCAN", "program": "our DFT code", "energy_above_hull_meV_per_atom": 31, "magnetic_order_without_4f_moments": "none"}, "notes_on_the_results": {"notes": ["In 10²¹ V/m², Vzz comes out as +24.6 (asymmetry 0.00) at Nd. That isn't given as a value, since the 4f electrons are frozen as a round shell, which leaves out their own gradient.", "By Löwdin's projections, Ir's d orbitals hold 7.86 electrons, and dxy + dx²−y² − (dxz + dyz)/2 − dz² is +0.28, with z along the axis of Vzz. These counts move charge from anions to cations, so they compare only between sites with like neighbours, and to about 0.03 electron. A positive imbalance makes Vzz more positive, but uneven p orbitals, which aren't counted, often outweigh it.", "At B, a coarser mesh of k-points may change the gradient by up to a quarter, or by 0.04 × 10²¹ V/m² where it is small.", "Where the asymmetry is near 1, Vzz's sign and axis say little."]}, "run_times": {"this_property": ["Our DFT code, r²SCAN single point with electric field gradients, 2 runs (6 atoms, 800 eV cutoff): 39 s (2,880 k-points) and 63 s (5,850 k-points) on 4 vCPUs (AMD EPYC).", "Our DFT code, r²SCAN single point (6 atoms, 1,296 k-points): 12 s on 4 vCPUs (AMD EPYC).", "Together these used 7.6 vCPU-minutes."]}}